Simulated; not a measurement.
{"formula": "ZrNi4Al3", "space_group": "R-3m", "property": "relaxed structure and formation energy", "method": {"name": "r²SCAN", "program": "dft", "known_error": "On alloys and other crystals with few anions or none in our tests, it missed measured formation enthalpies by 0.05 eV per atom and volumes by 1.5% on average. Its competing phases and elements may have used any of our builds. Put on one zero, their energies agreed within 0.13 meV per atom in nine of ten, but about one magnetic run in fifty ended in another state."}, "notes": ["A learned potential took the relaxation's first steps, and DFT finished it. No distortion of lower symmetry was looked for, except any that an order of spins or orbitals brings, so the crystal may be unstable against one.", "The hull is built from a list of measured and predicted phases of these elements, in the same method. Most of those were relaxed by a learned potential and then loosely by DFT, which in a few left the potential's cell as it was.", "In our tests the cohesive energies of 22 transition metals missed by 0.4 eV per atom on average, and a compound carries its elements' errors in proportion.", "The states at the Fermi level are averaged over about 0.1 eV.", "A label such as Ni1 counts that element's sites, in the structure's order.", "The formation energy is relative to ω-Zr (lower in r²SCAN than its usual form), ferromagnetic fcc Ni and fcc Al.", "Our list of phases has no other structure of this formula, so none was compared."], "structure": {"cell": {"a": 4.031, "c": 22.461}, "sites": [["Zr", "3a", 0, 0, 0], ["Ni", "6c", 0, 0, 0.1294], ["Ni", "6c", 0, 0, 0.3961], ["Al", "3b", 0, 0, 0.5], ["Al", "6c", 0, 0, 0.2444]], "relaxed_in": "r²SCAN", "before_relaxation": {"source": "a calculated one from the Alexandria database", "space_group": "R-3m", "cell": {"a": 4.088, "c": 22.383}, "sites": [["Zr", "3a", 0, 0, 0], ["Ni", "6c", 0, 0, 0.1287], ["Ni", "6c", 0, 0, 0.3945], ["Al", "3b", 0, 0, 0.5], ["Al", "6c", 0, 0, 0.2456]]}}, "values": {"formation_energy_eV_per_atom": -0.592, "energy_above_hull_meV_per_atom": 65, "cohesive_energy_eV_per_atom": 4.98, "band_gap_eV": 0.0, "states_at_fermi_level_per_eV_per_atom": 0.57, "unenhanced_sommerfeld_coefficient_mJ_per_K2_per_mol_of_atoms": 1.34, "density_g_per_cm3": 6.41, "volume_Å3_per_atom": 13.17, "magnetic_order": "none", "dimensions_of_bonding": 3, "is_polar": false, "nearest_neighbours_Å": {"Ni–Al": 2.33, "Zr–Ni": 2.72}, "neighbours": {"Zr": "8 Ni (6 at 2.72 and 2 at 2.91 Å) and 6 Al at 3.07 Å", "Ni1": "7 Al (3 at 2.47, 3 at 2.50 and 1 at 2.58 Å), 6 Ni (3 at 2.77 and 3 at 2.87 Å) and 1 Zr at 2.91 Å", "Ni2": "4 Al (1 at 2.33 and 3 at 2.40 Å), 3 Zr at 2.72 Å and 3 Ni at 2.77 Å", "Al1": "8 Ni (2 at 2.33 and 6 at 2.47 Å) [cube]", "Al2": "7 Ni (3 at 2.40, 3 at 2.50 and 1 at 2.58 Å), 3 Al at 2.91 Å and 3 Zr at 3.07 Å"}, "lowest_mixture_of_other_formulas": [{"formula": "NiAl", "space_group": "Pm-3m", "share_of_atoms": 0.5, "formation_energy_eV_per_atom": -0.676, "structure_is_from": "the Materials Project"}, {"formula": "Ni2ZrAl", "space_group": "P6_3/mmc", "share_of_atoms": 0.5, "formation_energy_eV_per_atom": -0.639, "structure_is_from": "OQMD"}], "energy_above_that_mixture_meV_per_atom": 65}, "notes_on_the_results": {"notes": ["No lower state came from starting with parallel or opposed spins."]}, "run_times": {"relaxation_and_ground_state": ["The learned potential PET-OMat, first guess at the structure, which DFT may not use (8 atoms): 8 s on 4 vCPUs (Intel Xeon).", "r²SCAN single point, 9 runs (8 atoms): from 7 s (108 k-points, spin-polarised) to 21 s (392 k-points, spin-polarised, light settings) on 4 vCPUs (Intel Xeon), summing to 2.2 min.", "r²SCAN single point, 2 runs (16 atoms, 196 k-points, spin-polarised, light settings): 8 to 12 s each on 16 vCPUs (Intel Xeon).", "r²SCAN relaxation (8 atoms, 392 k-points, 8 steps): 23 s on 4 vCPUs (Intel Xeon).", "r²SCAN single point with band energies (8 atoms, 500 k-points, bands at 213 k-points): 8 s on 16 vCPUs (Intel Xeon).", "Together these used 18 vCPU-minutes."]}}